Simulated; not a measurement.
{"formula": "MgCd2Se2S", "space_group": "Cmc2_1", "property": "electric field gradients and quadrupole couplings", "method": {"name": "r²SCAN+rVV10", "program": "dft", "known_error": "In our tests on 74 crystals, 83 quadrupole couplings of various elements lay typically 10% from the measured ones, and within 25% four times in five, though small ones can be far off."}, "notes": ["The gradients are for atoms at rest. Vzz is the tensor's principal value of largest size. A coupling is the size of eQVzz/h, for the isotope's tabulated quadrupole moment Q (Stone, IAEA, INDC(NDS)-0833, 2021).", "The remaining notes are on the crystal's structure and ground state.", "The gap in r²SCAN+rVV10 is typically 20 to 30% too narrow, by our tests."], "caution": "Some of these results are doubtful; see the notes after them.", "structure": {"cell": {"a": 12.675, "b": 7.289, "c": 6.843}, "sites": [["Mg", "4a", 0, 0.153, 0], ["Cd", "8b", 0.1609, 0.3265, 0.482], ["Se", "8b", 0.1607, 0.3272, 0.8691], ["S", "4a", 0, 0.1538, 0.3573]], "relaxed_in": "r²SCAN+rVV10", "starting_structure": "a calculated one from the Alexandria database"}, "values": {"sites": {"Mg": {"Vzz_1e21_V_per_m2": -0.44, "asymmetry": 0.8, "Vzz_axis": "at 28° to its shortest bond (to S)", "isotope": "25Mg", "quadrupole_coupling_size_MHz": 2.12, "highest_NQR_line_MHz": 0.58}, "Cd": {"Vzz_1e21_V_per_m2": -1.29, "asymmetry": 0.74}, "Se": {"Vzz_1e21_V_per_m2": -6.81, "asymmetry": 0.14}, "S": {"Vzz_1e21_V_per_m2": -3.3, "asymmetry": 0.88, "isotope": "33S", "quadrupole_coupling_size_MHz": 5.53, "highest_NQR_line_MHz": 3.11}}}, "ground_state": {"method": "r²SCAN+rVV10", "program": "dft", "energy_above_hull_meV_per_atom": 42, "magnetic_order": "none"}, "notes_on_the_results": {"notes": ["Where the asymmetry is near 1, Vzz's sign and axis say little."]}, "run_times": {"this_property": ["r²SCAN+rVV10 single point with electric field gradients (12 atoms, 120 k-points): 32 s on 4 vCPUs (AMD EPYC)."]}}